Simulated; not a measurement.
{"formula": "Ca2PdAu", "space_group": "P4/mmm", "property": "electric field gradients and quadrupole couplings", "method": {"name": "r²SCAN", "program": "our DFT code", "known_error": "These runs use's own PAW data, which differ from the ground state's."}, "notes": ["The gradients are for atoms at rest. Vzz is the tensor's principal value of largest size. A coupling is the size of eQVzz/h, for the isotope's tabulated quadrupole moment Q (Stone, IAEA, INDC(NDS)-0833, 2021).", "Spin–orbit coupling is left out, which can move the gradients at and beside Au. In our tests it moved some heavy elements' by next to nothing, and Bi's in Bi₂Se₃ by over half."], "caution": "Some of these results are doubtful; see the notes after them.", "structure": {"cell": {"a": 3.57, "c": 7.069}, "sites": [["Ca", "2g", 0, 0, 0.2427], ["Pd", "1c", 0.5, 0.5, 0], ["Au", "1d", 0.5, 0.5, 0.5]], "relaxed_in": "r²SCAN", "starting_structure": "a calculated one from the Open Quantum Materials Database"}, "values": {"sites": {"Ca": {"Vzz_1e21_V_per_m2": 0.12, "asymmetry": 0.0, "isotope": "43Ca", "quadrupole_coupling_size_MHz": 0.116, "highest_NQR_line_MHz": 0.025}, "Pd": {"Vzz_1e21_V_per_m2": 0.66, "asymmetry": 0.0, "isotope": "105Pd", "quadrupole_coupling_size_MHz": 10.6, "highest_NQR_line_MHz": 3.17}, "Au": {"Vzz_1e21_V_per_m2": 1.28, "asymmetry": 0.0, "Vzz_axis": "along c", "isotope": "197Au", "quadrupole_coupling_size_MHz": 16.9, "highest_NQR_line_MHz": 8.44}}}, "ground_state": {"method": "r²SCAN", "program": "our DFT code", "energy_above_hull_meV_per_atom": 35, "magnetic_order": "none"}, "notes_on_the_results": {"notes": ["At Au, a coarser mesh of k-points changes the gradient by 23%.", "By Löwdin's projections in our DFT code, Au's d orbitals hold 9.71 electrons, and dxy + dx²−y² − (dxz + dyz)/2 − dz² is 0.00, with z along the axis of Vzz. These counts move charge from anions to cations, so they compare only between sites with like neighbours, and to about 0.03 electron. A positive imbalance makes Vzz more positive, but uneven p orbitals, which aren't counted, often outweigh it.", "The gradient at Pd is what is left of large parts that cancel. In our repeats of gradients over 0.3 × 10²¹ V/m² that passed our other checks, our DFT code's and VASP's sizes differed by over a quarter at 3 of 36 sites of Pd.", "The gradient at Au is less sure than the known error says. Those of linear gold(I) were 11 to 38% too small, and those of square-planar gold(III) up to 1.9 mm/s off, most of all where the measured one is near zero.", "At Ca and Pd, a coarser mesh of k-points may change the gradient by up to a quarter, or by 0.04 × 10²¹ V/m² where it is small.", "The remaining notes are on the crystal's structure and ground state.", "The crystal lies 35 meV per atom above another structure of this formula, one from Alexandria in space group P2_1/m."]}, "run_times": {"this_property": ["Our DFT code, r²SCAN single point with electric field gradients (4 atoms, 10,648 k-points): 6.0 min on 4 vCPUs (Intel Xeon).", "Our DFT code, r²SCAN single point with electric field gradients on a coarser k-mesh as a check (4 atoms, 4,096 k-points): 1.7 min on 4 vCPUs (Intel Xeon).", "Our DFT code, r²SCAN single point (4 atoms, 2,366 k-points): 27 s on 4 vCPUs (Intel Xeon).", "Together these used 32 vCPU-minutes."]}}